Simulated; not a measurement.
{"material": "amorphous Ge₁₄Se₈₆", "nominal_atomic_percent": {"Ge": 14.0, "Se": 86.0}, "how_its_cells_were_made": "A learned potential (a NEP) cooled 6 melts of about 100 atoms (starting temperature 1200 K) at 0.7 K/ps, under 0.3 GPa, and another, PET-MAD, annealed them. VASP, in r²SCAN+rVV10 without spin, then relaxed each glass's atoms and volume at 0 K. The melts were cooled under a load, which was chosen to bring six trial glasses near their measured densities. So fast a quench leaves more disorder than a real glass has, and the composition may really crystallise or unmix.", "cell": "Number 6 of 6. One cell's values scatter about the glass's.", "atoms_in_the_cell": {"Ge": 14, "Se": 86}, "structure": {"method": "A learned potential's quench, last relaxed in r²SCAN+rVV10 by our DFT code.", "cubic_cell_side_angstrom": 14.617, "positions_angstrom": {"Ge": [[10.06, 6.14, 5.38], [5.47, 13.28, 4.09], [11.69, 13.97, 0.49], [4.31, 5.44, 2.36], [5.29, 13.25, 12.51], [14.59, 12.79, 13.43], [2.13, 7.97, 2.61], [6.92, 3.48, 8.6], [10.66, 0.01, 11.68], [10.16, 3.13, 13.96], [6.71, 12.23, 0.92], [10.41, 3.95, 7.47], [13.78, 7.57, 11.8], [12.12, 5.89, 13.77]], "Se": [[3.14, 6.82, 0.8], [13.1, 11.03, 14.07], [0.69, 9.67, 1.89], [5.28, 5.34, 11.08], [13.64, 5.92, 2.76], [7.25, 13.13, 7.12], [11.96, 11.61, 4.72], [11.97, 13.98, 8.73], [7.52, 8.37, 4.45], [12.5, 13.9, 4.83], [7.05, 8.77, 8.19], [12.53, 12.04, 1.56], [3.71, 1.92, 12.56], [1.48, 6.47, 8.87], [7.51, 4.72, 10.54], [9.8, 13.57, 9.74], [0.47, 13.72, 7.5], [12.38, 3.67, 14.6], [7.4, 0.09, 3.85], [13.14, 2.04, 7.07], [4.75, 11.93, 2.29], [1.84, 2.39, 13.75], [11.07, 4.01, 5.17], [10.85, 9.75, 12.12], [13.57, 0.29, 13.93], [1.64, 8.27, 7.37], [12.91, 0.07, 10.86], [10.13, 6.58, 0.28], [3.97, 8.7, 3.93], [6.93, 13.46, 10.75], [8.49, 10.25, 9.25], [0.19, 14.05, 5.21], [2.3, 11.17, 11.04], [12.3, 3.38, 8.8], [9.11, 1.86, 1.06], [10.01, 2.3, 11.75], [6.05, 3.26, 5.3], [1.23, 11.44, 7.6], [12.3, 10.78, 8.37], [1.74, 1.94, 8.81], [8.01, 6.08, 4.21], [8.95, 5.14, 13.45], [5.91, 11.69, 5.82], [5.34, 1.87, 9.36], [5.63, 4.74, 7.05], [4.88, 10.93, 12.84], [8.78, 2.25, 7.85], [9.29, 10.01, 1.5], [14.01, 7.23, 14.16], [14.47, 3.61, 5.97], [3.1, 11.82, 8.92], [3.7, 0.22, 4.56], [6.96, 10.5, 13.92], [8.81, 13.65, 5.49], [13.11, 9.85, 11.34], [12.58, 8.43, 8.16], [0.37, 12.71, 11.06], [12.0, 6.03, 11.38], [2.21, 10.39, 0.17], [1.85, 3.83, 10.36], [5.0, 8.74, 9.36], [1.41, 7.31, 11.05], [6.47, 4.92, 1.52], [1.89, 12.69, 0.25], [6.84, 1.16, 11.05], [12.22, 7.78, 2.69], [4.26, 6.45, 4.54], [3.34, 14.33, 11.71], [9.66, 8.55, 10.57], [7.32, 8.93, 2.2], [5.41, 7.64, 11.38], [4.95, 1.32, 6.22], [14.08, 8.11, 6.4], [10.72, 11.26, 6.7], [6.33, 14.28, 14.39], [5.55, 3.28, 0.09], [11.0, 0.98, 2.11], [3.05, 3.44, 2.66], [11.34, 8.1, 4.84], [10.0, 13.37, 13.56], [2.04, 2.86, 6.74], [9.61, 6.17, 7.72], [0.96, 6.39, 4.0], [0.33, 3.32, 11.96], [8.71, 12.22, 2.22], [4.65, 1.92, 1.78]]}}, "density": {"method": "The volume that VASP's r²SCAN+rVV10 gave after the learned potential's quench.", "known_error": "It was about 4% under the measured density in 32 chalcogenide glasses and films.", "g_per_cm3": 4.15}, "thermal_conductivity": {"method": "Calculated by the harmonic theory of Allen and Feldman, in r²SCAN+rVV10 without spin, by our plane-wave PAW DFT code. That relaxed the cell's atoms again at its volume, to 0.003 eV/Å, and found its force constants by perturbation theory, at 300 eV and Γ. They were interpolated to 4×4×4 wavevectors, with the long-ranged forces of the Born charges. A mode's diffusivity sums its couplings to the others by the heat flux, and we gave that sum's delta function a Gaussian's standard deviation of 0.37 meV, which is four spacings of the lower half of the modes. The modes have Bose–Einstein statistics, and the structure is frozen at every temperature. Anharmonicity, the long free paths of sound waves, any electrons' heat and a film's interfaces are left out.", "known_error": "It usually reads low, and it failed its check on changes. For about 35 chalcogenide glasses and films at room temperature, it gave a median of about 0.75 of the measured value, and 0.6 to 1.15 for eight in ten. Most bulk selenides read about 0.7, as did Ge₂Sb₂Te₅, the best-measured film, while one laboratory's films and two Te-rich glasses mostly read high. It followed the changes among bulk Ge–Ga–Se glasses, but among like tellurides it did worse than assuming none. Other temperatures are unchecked, and many such glasses soften or crystallise below 600 K.", "at_300_k_w_per_m_k": 0.117, "along_x_y_and_z_at_300_k_w_per_m_k": [0.116, 0.125, 0.108], "by_temperature_w_per_m_k": {"100 K": 0.107, "150 K": 0.112, "200 K": 0.115, "250 K": 0.116, "300 K": 0.117, "400 K": 0.117, "500 K": 0.118, "600 K": 0.118}, "notes_on_the_results": {"cautions": ["It had an imaginary mode of 3.9 cm⁻¹ at Γ, and was pushed along that and relaxed again."]}}, "dielectric_response": {"method": "Perturbation theory in r²SCAN+rVV10 by our DFT code, on one shifted k-point, with the ions' part from the harmonic modes at Γ. One soft mode can dominate that part in a cell.", "known_error": "These weren't checked against measurements, and defect levels in a quenched cell's gap can inflate them. In 99 chalcogenide cells the electronic constant was a median 6% above that of a method in VASP, and the static one 9%.", "electronic_dielectric_constant": 6.64, "static_dielectric_constant": 8.25, "mean_born_charges_e": {"Ge": 2.32, "Se": -0.38}}, "run_times": ["r²SCAN+rVV10 relaxation, perturbation theory with a field and Allen–Feldman sums in our DFT code (100 atoms): 2,801 s on 16 vCPUs (AMD EPYC)."]}